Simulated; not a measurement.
{"step": "SiH2I2* → SiH2I* + I*", "face": "ZrSi₂(021)", "about": "Part of a network of reactions for the thermal atomic layer deposition of ZrSi2 on itself. The slab was cut from the crystal at rev-vdW-DF2's lattice (a = 3.698, b = 14.789, c = 3.674 Å), and is 8.9 Å thick, with its lowest 56% of atoms held and Si outermost. In rev-vdW-DF2 it had the lowest surface energy, by only 2.8%, of 36 endings of 9 low-index faces that aren't polar, each in its smallest cell, at chemical potentials midway between those of the film's equilibria with its two neighbouring solids. In rev-vdW-DF2's tests of this slab with Cl, CO and an adatom, a finer k-mesh than the energies' moved an energy of adsorption by up to 0.02 eV (1.3%), a wider cell (where the site was the same) by 0.03 eV (2.3%), and more held layers by 0.10 eV (7.1%), where the percentages are of those energies' mean size. By rev-vdW-DF2's static energies this ending would take up more Si even at the film's Si-poor limit, so a lone fragment here binds to a face that would probably be partly covered.", "method": "Plane-wave PAW DFT in our DFT code. rev-vdW-DF2 made the structures and vibrations, from starts that learned potentials proposed, and r²SCAN+rVV10, optB88-vdW and RPBE are single points on those structures. optB88-vdW is close kin to rev-vdW-DF2, so their agreement shows little, and RPBE has no dispersion, so it binds large fragments too weakly. A star marks what is adsorbed. Each fragment is alone in its cell on a clean face, where a film that grows is crowded and rough. Energies are electronic, with no zero-point energy unless they say so. The slab is Zr18Si36, with its lowest 30 atoms held, in a cell of 0.92 nm² by 25 Å, with a dipole correction. Its k-mesh is 2×2 shifted for structures and 3×3 for energies, which are extrapolated from a Gaussian smearing of 0.2 eV. Each energy had a search for lower electronic states. rev-vdW-DF2's also tested for a magnet, and the other methods have spin only where it found one. Wavenumbers are with the slab held still, so by the reduced mass the stretch of a bond to one of its atoms is too low, by up to about half where that atom is much the lighter. Reactants and products are each at their lowest found, and apart, from runs that aren't among those timed here. For a metal complex that any cycle doses, a whole silane, H2, O2, O3 and N2O, that is only among the forms in which it lands from the gas. Free molecules and solids were relaxed in rev-vdW-DF2 too, in cells and meshes of their own, and each method has one cutoff for them and the slab. Atoms count as bonded within 1.22 times the sum of their covalent radii plus 0.1 Å, and hollows of different stacking aren't told apart.", "search": "The learned potential PET-MAD began 18 scans and 40 guesses with the bonds half made, and refined the lowest, which it also tried at 24 other places. Another learned potential climbed from 32 copies of the lowest tops. DFT tried 3 of the lowest paths, and a lower one may exist. Moves between sites and conformers are taken to be faster than the step. One calculator jumped between all these structures, which is the likely cause of any warning on its trajectory's energy.", "known_errors": ["Against 15 barriers of small molecules on Ru, Rh, Ir and NiAl, derived from measurements (three are those of functionals that match molecular beams, one of them RPBE), the mean absolute error was 0.41 eV (46% of the mean size) in rev-vdW-DF2, 0.50 (55%) in r²SCAN+rVV10, 0.35 (39%) in optB88-vdW and 0.16 (18%) in RPBE. On average rev-vdW-DF2 put the 7 from the gas 0.56 eV (77%) too low, the 5 splittings on the surface 0.29 eV (31%) too low and the 3 recombinations 0.28 eV (22%) too high. In rev-vdW-DF2, 29 differences between them of over 0.2 eV (0.87 on average) were 58% off, and 86% had the right sign. So rev-vdW-DF2 missed our pass mark (0.2 eV and 25%, with differences under 50% off and 85% right in sign). RPBE met it. Trends between faces are barely tested. No measured case had a halogen, a precursor or a large ligand, or was on Mo or a silicide.", "A random 162 steps were searched again on PET-MAD alone, about three times as hard and from another seed. In rev-vdW-DF2 its top was over 0.1 eV lower (about 14% of a typical barrier) in 24, and that much higher in 11. Only 10 of the lower ones were converged saddles that lead to the products, and those were at most 0.5 eV lower.", "As a test of the program alone, VASP made r²SCAN+rVV10 single points on the same structures for 1099 steps of smaller fragments without spin. Its barriers differed from our DFT code's by a mean 0.004 eV (0.6% of their mean size), and by at most 0.03."], "outcome": "The top is a saddle that was converged on DFT's forces, with a negative curvature along its mode. DFT relaxations from its two sides gave the structures before and after it. Those could stop at 0.05 eV/Å, so either may be a shelf and no true minimum.", "top_above_the_reactants_eV": {"rev-vdW-DF2": 0.02, "r²SCAN+rVV10": 0.02, "optB88-vdW": 0.05, "RPBE": -0.12, "range": "0.17 eV, of values near zero (0.03 eV without RPBE)"}, "top_above_the_free_molecule_eV": {"rev-vdW-DF2": -0.68, "r²SCAN+rVV10": -0.62, "optB88-vdW": -0.68, "RPBE": 0.27, "range": "0.95 eV, 169% of their mean size (0.06 eV without RPBE)", "signs": "differ, but only by RPBE's"}, "reaction_energy_eV": {"rev-vdW-DF2": -1.8, "r²SCAN+rVV10": -2.01, "optB88-vdW": -1.73, "RPBE": -1.76, "range": "0.28 eV, 15% of their mean size (0.28 eV without RPBE)", "signs": "agree"}, "rates": {"about": "By transition-state theory, at kT/h over the highest in free energy of the top and the two sides, with no tunnelling, diffusion or count of equivalent paths. Where two fragments meet, a constant is per site, and is to be multiplied by both coverages. The adsorbate's atoms vibrate harmonically on a rigid slab, with imaginary modes and those under 50 cm⁻¹ raised to that, which understates the entropy of what is loosely bound.", "°C": [200, 300, 400], "forward": {"rev-vdW-DF2_zero_point_change_to_the_top_eV": -0.03, "rev-vdW-DF2_prefactor_over_the_top_at_300_°C_per_s": "9.4e+11", "log10_rate_constant_per_s": {"rev-vdW-DF2": [12.1, 12.1, 12.0], "r²SCAN+rVV10": [12.0, 12.0, 12.0], "optB88-vdW": [11.7, 11.8, 11.8], "RPBE": [13.0, 13.1, 13.1], "range": [1.3, 1.3, 1.3], "range_without_RPBE": [0.4, 0.3, 0.2]}}, "backward": {"rev-vdW-DF2_zero_point_change_to_the_top_eV": -0.03, "rev-vdW-DF2_prefactor_over_the_top_at_300_°C_per_s": "4.1e+12", "log10_rate_constant_per_s": {"rev-vdW-DF2": [-6.5, -3.1, -0.8], "r²SCAN+rVV10": [-8.8, -5.0, -2.4], "optB88-vdW": [-6.1, -2.8, -0.5], "RPBE": [-5.1, -1.8, 0.6], "range": [3.7, 3.2, 3.0], "range_without_RPBE": [2.7, 2.2, 1.9]}}, "from_the_gas": {"about": "Of an ideal gas that is trapped at every collision, and then either leaves or takes this step, on 15 sites a nm².", "collisions_per_site_and_s_at_10_Pa": [4800.0, 4400.0, 4000.0], "log10_chance_per_collision": {"rev-vdW-DF2": [0.0, 0.0, -0.2], "r²SCAN+rVV10": [0.0, -0.1, -0.4], "optB88-vdW": [0.0, 0.0, -0.2], "RPBE": [-8.4, -7.4, -6.8], "range": [8.4, 7.4, 6.6], "range_without_RPBE": [0.0, 0.1, 0.2]}}}, "in_rev-vdW-DF2": {"apart": {"SiH2I2*": "I to 1 Zr (×2)", "I*": "I to 1 Si and 1 Zr", "SiH2I*": "Si to 1 Si and 1 Zr; H to 1 Zr"}, "along_the_path": {"before": {"eV_against_the_top_on_the_structures_mesh": 0.0, "parting_I1–Si2_Å": 2.49, "bonded": "Si to 1 Zr; H to 1 Zr"}, "top": {"eV_against_the_top_on_the_structures_mesh": 0.0, "parting_I1–Si2_Å": 2.57, "bonded": "Si to 1 Si and 1 Zr; H to 1 Zr"}, "after": {"eV_against_the_top_on_the_structures_mesh": -0.98, "parting_I1–Si2_Å": 4.62, "bonded": "I to 1 Si; Si to 1 Si and 1 Zr; H to 1 Zr"}}, "at_the_top": {"bonds_to_the_slab_Å": {"Si2–Si(s)": [2.87], "Si2–Zr(s)": [2.97], "H4–Zr(s)": [2.03]}, "own_bonds_Å": {"I1–Si2": 2.57, "Si2–H3": 1.49, "Si2–H4": 1.58, "Si2–I5": 2.48}, "bader_charge_e": -0.26, "bader_charges_e": {"I1": -0.45, "Si2": 1.9, "H3": -0.6, "H4": -0.64, "I5": -0.46}, "work_function_eV": {"clean": 4.95, "with_it": 5.26}, "d_band_centre_of_the_bonded_atoms_when_clean_eV": 1.31, "largest_move_of_a_slab_atom_Å": 0.07, "wavenumbers_cm-1": "1i 15 19 25 50 79 188 214 319 530 537 669 1136 1537 2078", "structure_Å": "I1 0.00 0.00 3.31; Si2 1.28 -1.56 1.71; H3 2.56 -0.79 1.60; H4 -0.07 -1.74 0.91; I5 1.58 -3.67 2.97; Zr(s) 0.25 -1.49 -1.07; Si(s) 2.51 -2.97 -0.46"}}, "notes": ["SiH2I2* is taken as it lands from the gas, with no full bond from its Si to the slab. A form with one may be much lower, and may be the one in which it lands on another face.", "In RPBE the reactant lies above the free molecule at this structure, so that method's rates here mean little.", "In RPBE the top lies below the reactants or the products, so the barrier is only the rise to the higher of those."], "doubts": ["Some of these results are doubtful; see the notes after them."], "notes_on_the_results": {"doubts": ["SiH2I* has a pose 0.24 eV lower in rev-vdW-DF2 that counts as broken, though its Si–I distance is only 3.39 Å, so its energy depends on where a bond is taken to end."]}, "run_times": ["a search for a fragment's poses with the learned potential PET-MAD (59 atoms): 462 s on 16 vCPUs (AMD EPYC).", "a search for a step's saddles with the learned potential PET-MAD (59 atoms): 1,089 s on 16 vCPUs (AMD EPYC).", "rev-vdW-DF2 search for a saddle and its ends in our DFT code, with the learned potential PET-MAD choosing the steps, 2 runs (59 atoms): 72 to 1,924 s each on 16 vCPUs (AMD EPYC, Intel Xeon).", "rev-vdW-DF2 relaxation of a slab in our DFT code (54 atoms): 18 s on 16 vCPUs (AMD EPYC).", "rev-vdW-DF2 single point on a slab in our DFT code, with a search for lower electronic states, 3 runs (54 to 59 atoms): 11 to 228 s each on 16 vCPUs (AMD EPYC, Intel Xeon).", "r²SCAN+rVV10 single point on a slab in our DFT code, with a search for lower electronic states, 2 runs (54 to 59 atoms): 49 to 105 s each on 16 vCPUs (AMD EPYC, Intel Xeon).", "optB88-vdW single point on a slab in our DFT code, with a search for lower electronic states, 2 runs (54 to 59 atoms): 27 to 50 s each on 16 vCPUs (Intel Xeon).", "RPBE single point on a slab in our DFT code, with a search for lower electronic states, 2 runs (54 to 59 atoms): 16 to 20 s each on 16 vCPUs (AMD EPYC).", "searches for saddles and their ends with a learned potential, and not DFT (59 atoms): 24 s on one shared H100.", "rev-vdW-DF2 force constants of an adsorbate by finite differences in our DFT code (59 atoms): 297 s on 16 vCPUs (AMD EPYC)."]}